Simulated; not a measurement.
{"material": "amorphous Be₀.₈Ti₀.₂O₁.₂ on InGaAs₂", "family": "amorphous insulators on silicon, germanium and other cubic channels", "design": {"channel": "InGaAs2", "host": "Be", "guest": "Ti", "share": 0.2, "nitrogen": 0}, "what": "one periodic stack of amorphous Be₀.₈Ti₀.₂O₁.₂ and InGaAs₂(001), with two interfaces", "formula": "Be68Ga24In24Ti17As40O114", "method": "A stack is periodic, with two abrupt interfaces on InGaAs₂(001), and has no native oxide, interlayer, hydrogen or fixed charge. Both of the channel's faces end in Ga and In. The insulator has just enough extra anions to take the electrons of the faces' cut bonds. The channel is an unstrained, ordered cell of eight atoms, and not a random alloy. The insulator was melted and quenched between the faces by the learned potential PET-MAD, with every mass set to 25 u, under restraints that keep the channel whole, its back bonds free of anions, the anions apart and the film unpolarised. Then r²SCAN relaxed it for up to about eight steps at one k-point, with the channel's inner planes held, and lined up the two sides by the potentials at their atoms. The insulator's edges are medians over 6 cells of the glass alone, which PET-MAD quenched and r²SCAN relaxed. They are from PBE0 with 1/ε∞ of exact exchange, in one snapshot of PET-MAD's zero-point and 300 K vibrations. The channel's edges are HSE06's at r²SCAN's lattice, with the valence edge raised as spin–orbit coupling raises r²SCAN's. The code is our DFT code, but for the channel's lattice and spin–orbit shift and the glass's ε∞, which are VASP's.", "check_against_measurements": {"summary": "This method failed its check, against internal photoemission from one group on 12 channels and photoemission from seven groups on silicon. Between channels, a change in the insulator's conduction edge over the channel's valence edge was 0.68 eV off (root mean square), where 0.5 was allowed and predicting no change gives 0.70. A change of insulator was 0.69 eV off for electrons, against 0.64, and 0.87 for holes, against 0.92. Without silica, both were about twice as far off as predicting no change. Against internal photoemission, the conduction edges of insulators other than silica lay 0.5 eV too low on silicon, on average, and 0.5 eV too high on germanium. Barriers for holes were 0.7 eV too high on average, and Al₂O₃'s and HfO₂'s on silicon 0.9 to 2.3 eV too high. Nine of the alloy channels weren't compared, SiGe among them. The channel's gap, which the barrier for electrons subtracts, is unchecked, as are the density, the permittivity and the bonds.", "properties": {}}, "caveats": ["The potential feels no long-range field, and it sets where the ions near the interface end up, and so the interface's dipole. Melting eight pairs again in r²SCAN moved their mean barriers by up to 0.7 eV, and the standard errors leave that out.", "A stack has a gap if r²SCAN gives it over 0.3 eV at its one k-point. The others are averaged in, and the mean is unsound if they are the majority.", "By our own rule, a cell is partly crystallised if its cations' strongest Bragg peak is over half a perfect crystal's. Glassy ones have 0.15 to 0.4 of it, and some lie between.", "The hybrid's gaps of these glasses can miss those of real films by about 2 eV either way. Silica's is 9.9 eV against a measured 8.9 (Afanas'ev and Stesmans, 2000)."], "this_stack": {"electron_barrier_ev": 2.485, "hole_barrier_ev": 3.121, "r2scan_gap_at_one_k_point_ev": 1.445}, "mean_of_all_stacks": {"electron_barrier_ev": 2.353, "hole_barrier_ev": 3.252, "percent_with_a_gap": 100.0}, "partly_crystallised": false, "strongest_bragg_peak_of_the_cations": 0.096, "mean_atom_of_the_channel_faces": {"bonds_to_insulator_anions": 2.188, "bonds_to_insulator_cations": 0.062, "bonds_along_the_face": 0.0, "share_with_under_four_bonds": 0.0}, "largest_force_left_ev_angstrom": 0.058, "quench_ps": 15.3, "structure_from_learned_potential": {"lattice_angstrom": [[11.782, 0.0, 0.0], [0.0, 11.782, 0.0], [0.0, 0.0, 30.714]], "sites_fractional": [["Ga", 0.9915, 0.988, 0.4737], ["In", 0.2832, 0.2701, 0.4772], ["Ga", 0.0126, 0.4458, 0.4974], ["In", 0.3081, 0.8039, 0.4852], ["Ga", 0.53, 0.9933, 0.4778], ["In", 0.7323, 0.2615, 0.4911], ["Ga", 0.4827, 0.4854, 0.4732], ["In", 0.7714, 0.7651, 0.4733], ["As", 0.1187, 0.3693, 0.4344], ["As", 0.3993, 0.1203, 0.4329], ["As", 0.1251, 0.8685, 0.4322], ["As", 0.3842, 0.6383, 0.4333], ["As", 0.6169, 0.372, 0.4296], ["As", 0.8855, 0.1418, 0.4349], ["As", 0.6253, 0.8716, 0.4253], ["As", 0.9028, 0.6173, 0.4375], ["Ga", 0.0014, 0.2499, 0.3839], ["In", 0.2526, 0.0033, 0.3845], ["Ga", 0.001, 0.7459, 0.3849], ["In", 0.2469, 0.5055, 0.3856], ["Ga", 0.5037, 0.2473, 0.3826], ["In", 0.7605, 0.0111, 0.3837], ["Ga", 0.5022, 0.7508, 0.3816], ["In", 0.7572, 0.5079, 0.3862], ["As", 0.1151, 0.125, 0.3356], ["As", 0.385, 0.375, 0.3356], ["As", 0.1151, 0.625, 0.3356], ["As", 0.385, 0.875, 0.3356], ["As", 0.6151, 0.125, 0.3356], ["As", 0.885, 0.375, 0.3356], ["As", 0.6151, 0.625, 0.3356], ["As", 0.885, 0.875, 0.3356], ["Ga", 0.0, 0.0, 0.2877], ["In", 0.25, 0.25, 0.2877], ["Ga", 0.0, 0.5, 0.2877], ["In", 0.25, 0.75, 0.2877], ["Ga", 0.5, 0.0, 0.2877], ["In", 0.75, 0.25, 0.2877], ["Ga", 0.5, 0.5, 0.2877], ["In", 0.75, 0.75, 0.2877], ["As", 0.1151, 0.375, 0.2397], ["As", 0.385, 0.125, 0.2397], ["As", 0.1151, 0.875, 0.2397], ["As", 0.385, 0.625, 0.2397], ["As", 0.6151, 0.375, 0.2397], ["As", 0.885, 0.125, 0.2397], ["As", 0.6151, 0.875, 0.2397], ["As", 0.885, 0.625, 0.2397], ["Ga", 0.0, 0.25, 0.1918], ["In", 0.25, 0.0, 0.1918], ["Ga", 0.0, 0.75, 0.1918], ["In", 0.25, 0.5, 0.1918], ["Ga", 0.5, 0.25, 0.1918], ["In", 0.75, 0.0, 0.1918], ["Ga", 0.5, 0.75, 0.1918], ["In", 0.75, 0.5, 0.1918], ["As", 0.1151, 0.125, 0.1438], ["As", 0.385, 0.375, 0.1438], ["As", 0.1151, 0.625, 0.1438], ["As", 0.385, 0.875, 0.1438], ["As", 0.6151, 0.125, 0.1438], ["As", 0.885, 0.375, 0.1438], ["As", 0.6151, 0.625, 0.1438], ["As", 0.885, 0.875, 0.1438], ["Ga", 0.0002, 0.0037, 0.0947], ["In", 0.247, 0.2547, 0.098], ["Ga", 0.9939, 0.5057, 0.0961], ["In", 0.253, 0.7495, 0.0959], ["Ga", 0.5043, 0.9927, 0.098], ["In", 0.7552, 0.2486, 0.0949], ["Ga", 0.5051, 0.4947, 0.098], ["In", 0.7555, 0.7481, 0.0951], ["As", 0.1188, 0.3879, 0.0506], ["As", 0.3924, 0.1287, 0.0572], ["As", 0.1333, 0.8923, 0.0485], ["As", 0.3929, 0.62, 0.0514], ["As", 0.6276, 0.3862, 0.049], ["As", 0.8901, 0.1276, 0.043], ["As", 0.6119, 0.8655, 0.0475], ["As", 0.9005, 0.6384, 0.0429], ["Ga", 0.0334, 0.2485, 0.0025], ["In", 0.2634, 0.0305, 0.0008], ["Ga", 0.0568, 0.7538, 0.9992], ["In", 0.2482, 0.521, 0.0026], ["Ga", 0.5208, 0.2376, 0.0119], ["In", 0.7373, 0.0024, 0.0025], ["Ga", 0.4976, 0.7369, 0.998], ["In", 0.7261, 0.5458, 0.0006], ["O", 0.8793, 0.7483, 0.7345], ["O", 0.6171, 0.9788, 0.8369], ["Be", 0.4529, 0.8089, 0.8319], ["Be", 0.2964, 0.5265, 0.9065], ["Be", 0.9383, 0.4978, 0.7072], ["Ti", 0.7368, 0.0825, 0.8162], ["O", 0.0879, 0.5537, 0.5331], ["O", 0.0146, 0.1536, 0.9044], ["O", 0.5855, 0.6265, 0.9713], ["O", 0.067, 0.3409, 0.5441], ["Be", 0.1257, 0.1952, 0.9311], ["O", 0.3788, 0.4016, 0.5048], ["O", 0.0887, 0.3356, 0.7848], ["O", 0.4242, 0.553, 0.908], ["Ti", 0.5431, 0.6307, 0.776], ["Ti", 0.8826, 0.7774, 0.6775], ["Be", 0.4162, 0.1577, 0.7869], ["Be", 0.3528, 0.1865, 0.9401], ["O", 0.1747, 0.2549, 0.7094], ["O", 0.9387, 0.7467, 0.5533], ["O", 0.85, 0.9226, 0.5011], ["Be", 0.6822, 0.1601, 0.6427], ["Be", 0.561, 0.0402, 0.5874], ["Be", 0.2572, 0.7833, 0.6361], ["Ti", 0.134, 0.5731, 0.6711], ["O", 0.5909, 0.1038, 0.679], ["Be", 0.9405, 0.2731, 0.9047], ["O", 0.6509, 0.0822, 0.4991], ["O", 0.0022, 0.8108, 0.9478], ["Be", 0.6292, 0.8842, 0.682], ["Be", 0.3816, 0.4002, 0.5584], ["O", 0.7743, 0.0625, 0.8833], ["Ti", 0.7617, 0.4397, 0.775], ["O", 0.2145, 0.8289, 0.9148], ["O", 0.6106, 0.1234, 0.9874], ["Be", 0.636, 0.467, 0.5423], ["O", 0.4328, 0.2744, 0.9643], ["Be", 0.6774, 0.8524, 0.8204], ["O", 0.6327, 0.3368, 0.5417], ["Be", 0.4111, 0.6472, 0.7049], ["O", 0.0529, 0.9308, 0.8716], ["Be", 0.5274, 0.4226, 0.7266], ["O", 0.0691, 0.4693, 0.712], ["Be", 0.0025, 0.6316, 0.5561], ["Be", 0.0932, 0.6087, 0.8844], ["Be", 0.2626, 0.6818, 0.8327], ["Be", 0.8747, 0.7978, 0.9385], ["Be", 0.5081, 0.3185, 0.9235], ["Be", 0.9511, 0.4676, 0.6244], ["O", 0.7876, 0.2815, 0.909], ["O", 0.897, 0.1021, 0.8137], ["O", 0.6423, 0.3756, 0.746], ["O", 0.7223, 0.5309, 0.5706], ["Be", 0.5634, 0.2569, 0.5722], ["O", 0.2029, 0.8653, 0.6705], ["O", 0.6919, 0.605, 0.7683], ["O", 0.8754, 0.4574, 0.6667], ["O", 0.2877, 0.4358, 0.6621], ["Be", 0.2597, 0.573, 0.7488], ["Be", 0.8289, 0.6483, 0.7645], ["Be", 0.5021, 0.8474, 0.7613], ["O", 0.9753, 0.8964, 0.6592], ["O", 0.0294, 0.3232, 0.9466], ["O", 0.0841, 0.0724, 0.6637], ["O", 0.2224, 0.4601, 0.9406], ["Be", 0.2723, 0.772, 0.9535], ["O", 0.5261, 0.531, 0.824], ["O", 0.2271, 0.6534, 0.6235], ["Ti", 0.3185, 0.1556, 0.5809], ["Ti", 0.6975, 0.9371, 0.8997], ["Be", 0.8019, 0.3569, 0.6518], ["O", 0.6243, 0.1533, 0.5947], ["Ti", 0.0233, 0.0768, 0.8533], ["Be", 0.2135, 0.369, 0.6243], ["Be", 0.2999, 0.2955, 0.8793], ["O", 0.2172, 0.6188, 0.7917], ["Be", 0.2765, 0.9323, 0.7053], ["O", 0.3936, 0.6951, 0.84], ["Be", 0.0899, 0.4387, 0.9345], ["Ti", 0.901, 0.1773, 0.7555], ["O", 0.1963, 0.0374, 0.5927], ["O", 0.8666, 0.3971, 0.5178], ["O", 0.2634, 0.6304, 0.7055], ["O", 0.0181, 0.8763, 0.79], ["O", 0.1402, 0.1331, 0.8261], ["O", 0.4773, 0.5393, 0.7311], ["Be", 0.2839, 0.8615, 0.874], ["Be", 0.5156, 0.6066, 0.5583], ["Be", 0.0843, 0.9631, 0.7616], ["O", 0.4318, 0.2736, 0.5761], ["Be", 0.8953, 0.819, 0.7832], ["O", 0.5467, 0.8644, 0.6465], ["Be", 0.8936, 0.5635, 0.9284], ["Be", 0.4295, 0.9294, 0.6452], ["Be", 0.542, 0.0866, 0.9448], ["O", 0.8688, 0.3253, 0.7819], ["O", 0.8329, 0.6809, 0.9225], ["Be", 0.0796, 0.8319, 0.9058], ["Ti", 0.3477, 0.5464, 0.6256], ["O", 0.2204, 0.2349, 0.6196], ["O", 0.3914, 0.9825, 0.6903], ["O", 0.873, 0.5267, 0.7491], ["Ti", 0.9253, 0.0369, 0.6296], ["O", 0.972, 0.2541, 0.7116], ["Be", 0.132, 0.4558, 0.5684], ["O", 0.935, 0.3248, 0.8582], ["O", 0.8731, 0.9589, 0.5811], ["O", 0.8045, 0.0975, 0.6474], ["O", 0.8608, 0.3542, 0.601], ["O", 0.4297, 0.3078, 0.8815], ["O", 0.4654, 0.3153, 0.7094], ["O", 0.6345, 0.6006, 0.8879], ["O", 0.3105, 0.2302, 0.7758], ["Be", 0.9415, 0.8828, 0.5456], ["O", 0.0219, 0.5436, 0.9193], ["O", 0.4534, 0.7373, 0.74], ["O", 0.8358, 0.1627, 0.5369], ["O", 0.4438, 0.648, 0.6539], ["O", 0.7108, 0.7558, 0.5366], ["Be", 0.4728, 0.9918, 0.8355], ["O", 0.264, 0.8866, 0.5401], ["O", 0.4415, 0.1188, 0.8339], ["O", 0.2471, 0.2177, 0.9137], ["Be", 0.4842, 0.7579, 0.624], ["O", 0.0113, 0.6595, 0.6708], ["O", 0.919, 0.5568, 0.5843], ["Be", 0.1669, 0.9701, 0.5514], ["O", 0.7891, 0.8972, 0.9482], ["O", 0.0869, 0.455, 0.6224], ["Ti", 0.3074, 0.3196, 0.7255], ["O", 0.5758, 0.1747, 0.9062], ["O", 0.7725, 0.8996, 0.786], ["O", 0.2181, 0.5791, 0.8698], ["Ti", 0.7966, 0.675, 0.5785], ["O", 0.0243, 0.0726, 0.7437], ["O", 0.7413, 0.4428, 0.8362], ["Be", 0.0998, 0.9389, 0.665], ["O", 0.585, 0.9227, 0.7312], ["Ti", 0.1712, 0.4721, 0.812], ["O", 0.2641, 0.1606, 0.5279], ["O", 0.4143, 0.9101, 0.7958], ["Be", 0.5558, 0.5449, 0.9271], ["Be", 0.0745, 0.3401, 0.7293], ["Be", 0.7066, 0.1834, 0.8909], ["Be", 0.1907, 0.2484, 0.8068], ["Be", 0.4588, 0.596, 0.8615], ["O", 0.048, 0.7197, 0.8625], ["Be", 0.3746, 0.9076, 0.5684], ["Ti", 0.758, 0.0179, 0.5401], ["O", 0.1966, 0.6901, 0.9824], ["O", 0.3968, 0.8167, 0.9619], ["O", 0.6383, 0.9452, 0.5674], ["Be", 0.0738, 0.1545, 0.7052], ["O", 0.474, 0.8815, 0.5174], ["O", 0.4525, 0.5082, 0.5817], ["O", 0.3894, 0.0559, 0.9477], ["Be", 0.2821, 0.8958, 0.7897], ["O", 0.747, 0.137, 0.7535], ["O", 0.4292, 0.0267, 0.5896], ["O", 0.364, 0.8371, 0.6146], ["O", 0.2691, 0.4433, 0.7578], ["O", 0.2278, 0.3511, 0.8437], ["O", 0.5075, 0.1288, 0.7519], ["Be", 0.4899, 0.1986, 0.8676], ["O", 0.4127, 0.9024, 0.8753], ["Be", 0.1326, 0.1318, 0.6197], ["O", 0.528, 0.7242, 0.5772], ["Be", 0.0817, 0.8374, 0.8328], ["O", 0.2243, 0.83, 0.8294], ["Be", 0.5044, 0.0314, 0.7134], ["O", 0.0037, 0.1587, 0.5989], ["O", 0.8141, 0.4739, 0.9493], ["O", 0.0222, 0.515, 0.8255], ["O", 0.5697, 0.9558, 0.9323], ["O", 0.1378, 0.1454, 0.9802], ["Be", 0.9742, 0.6437, 0.8296], ["O", 0.5678, 0.5556, 0.5152], ["O", 0.2605, 0.4328, 0.5803], ["O", 0.5717, 0.7813, 0.8045], ["O", 0.2155, 0.9426, 0.751], ["Be", 0.5902, 0.8197, 0.5503], ["Be", 0.7308, 0.3871, 0.9299], ["O", 0.7041, 0.2202, 0.8376], ["Be", 0.8332, 0.4575, 0.5647], ["O", 0.7897, 0.7186, 0.6333], ["Ti", 0.9417, 0.2626, 0.5632], ["Be", 0.6392, 0.5166, 0.8496], ["Be", 0.7281, 0.6896, 0.892], ["O", 0.0491, 0.9572, 0.5291], ["O", 0.6016, 0.4117, 0.9316], ["O", 0.8748, 0.6987, 0.8088], ["O", 0.7031, 0.2814, 0.6677], ["Be", 0.8002, 0.3244, 0.8547], ["O", 0.7184, 0.8073, 0.8685], ["Be", 0.4374, 0.9237, 0.9276], ["Be", 0.977, 0.372, 0.8143], ["O", 0.7571, 0.8804, 0.6925], ["Ti", 0.6071, 0.2192, 0.7175], ["Be", 0.7194, 0.9109, 0.7398]]}, "structure_after_r2scan": {"lattice_angstrom": [[11.782, 0.0, 0.0], [0.0, 11.782, 0.0], [0.0, 0.0, 30.714]], "sites_fractional": [["Ga", 0.9784, 0.9787, 0.4728], ["In", 0.2711, 0.2611, 0.4754], ["Ga", 0.9932, 0.4388, 0.4949], ["In", 0.3129, 0.8004, 0.4877], ["Ga", 0.5274, 0.9872, 0.4693], ["In", 0.7189, 0.2552, 0.4896], ["Ga", 0.4691, 0.4795, 0.471], ["In", 0.7564, 0.7551, 0.4735], ["As", 0.1099, 0.3656, 0.4334], ["As", 0.3927, 0.1177, 0.4305], ["As", 0.1217, 0.8612, 0.4341], ["As", 0.3763, 0.6363, 0.4324], ["As", 0.6089, 0.3689, 0.4288], ["As", 0.8816, 0.1402, 0.4355], ["As", 0.6279, 0.865, 0.4197], ["As", 0.8968, 0.6132, 0.4379], ["Ga", 0.998, 0.2457, 0.3833], ["In", 0.2447, 0.9961, 0.3848], ["Ga", 0.999, 0.7437, 0.3855], ["In", 0.2427, 0.5014, 0.386], ["Ga", 0.499, 0.2448, 0.3817], ["In", 0.7617, 0.0112, 0.3829], ["Ga", 0.4965, 0.7451, 0.3809], ["In", 0.753, 0.5039, 0.3865], ["As", 0.1151, 0.125, 0.3356], ["As", 0.385, 0.375, 0.3356], ["As", 0.1151, 0.625, 0.3356], ["As", 0.385, 0.875, 0.3356], ["As", 0.6151, 0.125, 0.3356], ["As", 0.885, 0.375, 0.3356], ["As", 0.6151, 0.625, 0.3356], ["As", 0.885, 0.875, 0.3356], ["Ga", 0.0, 0.0, 0.2877], ["In", 0.25, 0.25, 0.2877], ["Ga", 0.0, 0.5, 0.2877], ["In", 0.25, 0.75, 0.2877], ["Ga", 0.5, 0.0, 0.2877], ["In", 0.75, 0.25, 0.2877], ["Ga", 0.5, 0.5, 0.2877], ["In", 0.75, 0.75, 0.2877], ["As", 0.1151, 0.375, 0.2397], ["As", 0.385, 0.125, 0.2397], ["As", 0.1151, 0.875, 0.2397], ["As", 0.385, 0.625, 0.2397], ["As", 0.6151, 0.375, 0.2397], ["As", 0.885, 0.125, 0.2397], ["As", 0.6151, 0.875, 0.2397], ["As", 0.885, 0.625, 0.2397], ["Ga", 0.0, 0.25, 0.1918], ["In", 0.25, 0.0, 0.1918], ["Ga", 0.0, 0.75, 0.1918], ["In", 0.25, 0.5, 0.1918], ["Ga", 0.5, 0.25, 0.1918], ["In", 0.75, 0.0, 0.1918], ["Ga", 0.5, 0.75, 0.1918], ["In", 0.75, 0.5, 0.1918], ["As", 0.1151, 0.125, 0.1438], ["As", 0.385, 0.375, 0.1438], ["As", 0.1151, 0.625, 0.1438], ["As", 0.385, 0.875, 0.1438], ["As", 0.6151, 0.125, 0.1438], ["As", 0.885, 0.375, 0.1438], ["As", 0.6151, 0.625, 0.1438], ["As", 0.885, 0.875, 0.1438], ["Ga", 0.9978, 0.0044, 0.0949], ["In", 0.2455, 0.2557, 0.0977], ["Ga", 0.9931, 0.5047, 0.0959], ["In", 0.2516, 0.7504, 0.0962], ["Ga", 0.5024, 0.9934, 0.0975], ["In", 0.7526, 0.2501, 0.0945], ["Ga", 0.5033, 0.4953, 0.0975], ["In", 0.753, 0.7501, 0.0946], ["As", 0.1124, 0.3835, 0.0491], ["As", 0.3857, 0.1249, 0.0562], ["As", 0.1273, 0.8887, 0.0488], ["As", 0.3874, 0.6182, 0.0507], ["As", 0.6192, 0.3817, 0.0475], ["As", 0.8836, 0.125, 0.0425], ["As", 0.6053, 0.8631, 0.0465], ["As", 0.8922, 0.6326, 0.0423], ["Ga", 0.024, 0.2438, 0.0012], ["In", 0.2534, 0.0266, 0.0004], ["Ga", 0.0447, 0.7465, 0.0015], ["In", 0.2404, 0.5184, 0.0022], ["Ga", 0.5113, 0.2333, 0.0096], ["In", 0.729, 0.0019, 0.0016], ["Ga", 0.4903, 0.7342, 0.9972], ["In", 0.7148, 0.5416, 0.9992], ["O", 0.8603, 0.7423, 0.7342], ["O", 0.5981, 0.9701, 0.8359], ["Be", 0.434, 0.7982, 0.8314], ["Be", 0.2813, 0.5226, 0.9063], ["Be", 0.9222, 0.5028, 0.7019], ["Ti", 0.7167, 0.0748, 0.815], ["O", 0.0684, 0.5424, 0.5322], ["O", 0.9979, 0.1451, 0.9036], ["O", 0.576, 0.6245, 0.969], ["O", 0.0479, 0.3287, 0.5412], ["Be", 0.1109, 0.1882, 0.9297], ["O", 0.3628, 0.3961, 0.5021], ["O", 0.0706, 0.3181, 0.7822], ["O", 0.4109, 0.5463, 0.9061], ["Ti", 0.5242, 0.6212, 0.7744], ["Ti", 0.8575, 0.7667, 0.677], ["Be", 0.3973, 0.147, 0.7871], ["Be", 0.3392, 0.1793, 0.9391], ["O", 0.1566, 0.2388, 0.7076], ["O", 0.9175, 0.7345, 0.5518], ["O", 0.8336, 0.9133, 0.4994], ["Be", 0.66, 0.1487, 0.6407], ["Be", 0.5344, 0.0313, 0.585], ["Be", 0.2299, 0.7686, 0.6425], ["Ti", 0.1134, 0.5548, 0.6709], ["O", 0.5685, 0.0917, 0.6783], ["Be", 0.9256, 0.2652, 0.9026], ["O", 0.6417, 0.0763, 0.495], ["O", 0.9893, 0.8141, 0.9515], ["Be", 0.6076, 0.8733, 0.6823], ["Be", 0.3612, 0.3968, 0.5552], ["O", 0.7612, 0.0559, 0.8803], ["Ti", 0.7463, 0.4301, 0.7713], ["O", 0.2009, 0.8439, 0.9197], ["O", 0.6007, 0.1191, 0.985], ["Be", 0.6164, 0.4588, 0.5413], ["O", 0.4172, 0.2704, 0.963], ["Be", 0.6576, 0.8441, 0.8202], ["O", 0.6141, 0.3285, 0.5398], ["Be", 0.3934, 0.6355, 0.7033], ["O", 0.0289, 0.9213, 0.8745], ["Be", 0.508, 0.4113, 0.7251], ["O", 0.0507, 0.4519, 0.7103], ["Be", 0.9823, 0.6194, 0.5552], ["Be", 0.0776, 0.6071, 0.885], ["Be", 0.2413, 0.672, 0.8326], ["Be", 0.8636, 0.7957, 0.9391], ["Be", 0.4819, 0.3279, 0.9234], ["Be", 0.9307, 0.4531, 0.6226], ["O", 0.7694, 0.2756, 0.907], ["O", 0.8776, 0.0933, 0.8111], ["O", 0.6242, 0.3654, 0.7432], ["O", 0.7038, 0.5193, 0.5698], ["Be", 0.5461, 0.25, 0.5704], ["O", 0.1744, 0.8518, 0.6761], ["O", 0.6718, 0.597, 0.7657], ["O", 0.8559, 0.4428, 0.6649], ["O", 0.2641, 0.4251, 0.6594], ["Be", 0.2422, 0.561, 0.7481], ["Be", 0.8087, 0.6396, 0.7626], ["Be", 0.4817, 0.8368, 0.7612], ["O", 0.9521, 0.8808, 0.6563], ["O", 0.0185, 0.316, 0.9442], ["O", 0.0642, 0.0572, 0.6616], ["O", 0.2103, 0.4551, 0.9405], ["Be", 0.2589, 0.773, 0.9561], ["O", 0.5121, 0.5229, 0.8231], ["O", 0.2005, 0.6435, 0.624], ["Ti", 0.3049, 0.1555, 0.5781], ["Ti", 0.6828, 0.9315, 0.8991], ["Be", 0.7831, 0.3435, 0.6499], ["O", 0.5998, 0.1441, 0.5934], ["Ti", 0.9985, 0.0663, 0.8529], ["Be", 0.1919, 0.3559, 0.6219], ["Be", 0.2839, 0.286, 0.8774], ["O", 0.1982, 0.6062, 0.791], ["Be", 0.2503, 0.921, 0.7099], ["O", 0.3741, 0.684, 0.8375], ["Be", 0.078, 0.4335, 0.9345], ["Ti", 0.8816, 0.1637, 0.7531], ["O", 0.1872, 0.0137, 0.5921], ["O", 0.8486, 0.3876, 0.5163], ["O", 0.2447, 0.616, 0.7043], ["O", 0.9946, 0.8688, 0.7935], ["O", 0.1163, 0.1184, 0.825], ["O", 0.4586, 0.5284, 0.7295], ["Be", 0.2665, 0.8596, 0.8761], ["Be", 0.4911, 0.6033, 0.5555], ["Be", 0.0616, 0.9531, 0.7645], ["O", 0.4137, 0.2703, 0.5732], ["Be", 0.8742, 0.8083, 0.7843], ["O", 0.5238, 0.8501, 0.6474], ["Be", 0.8805, 0.5591, 0.9284], ["Be", 0.4069, 0.9054, 0.6546], ["Be", 0.5294, 0.0779, 0.9436], ["O", 0.851, 0.3149, 0.7779], ["O", 0.8225, 0.6785, 0.9231], ["Be", 0.0699, 0.861, 0.916], ["Ti", 0.3235, 0.5375, 0.6236], ["O", 0.1999, 0.2204, 0.6172], ["O", 0.3685, 0.968, 0.6959], ["O", 0.8528, 0.5207, 0.7448], ["Ti", 0.9045, 0.0238, 0.6265], ["O", 0.9534, 0.2381, 0.7085], ["Be", 0.1106, 0.4429, 0.5663], ["O", 0.9173, 0.3108, 0.8551], ["O", 0.85, 0.9448, 0.5793], ["O", 0.7841, 0.0874, 0.6438], ["O", 0.843, 0.34, 0.5992], ["O", 0.4142, 0.3006, 0.8803], ["O", 0.4446, 0.3044, 0.7082], ["O", 0.6287, 0.5923, 0.8864], ["O", 0.2896, 0.2156, 0.7752], ["Be", 0.9201, 0.8706, 0.5437], ["O", 0.0085, 0.5378, 0.9192], ["O", 0.4352, 0.7274, 0.7382], ["O", 0.8176, 0.1519, 0.5362], ["O", 0.4204, 0.6391, 0.6514], ["O", 0.6883, 0.7452, 0.5362], ["Be", 0.4546, 0.9826, 0.8362], ["O", 0.2495, 0.8734, 0.5416], ["O", 0.4218, 0.1099, 0.834], ["O", 0.2331, 0.2079, 0.9121], ["Be", 0.4573, 0.7513, 0.6211], ["O", 0.9809, 0.6315, 0.6736], ["O", 0.8995, 0.5446, 0.5832], ["Be", 0.1475, 0.9526, 0.5492], ["O", 0.7775, 0.8955, 0.9467], ["O", 0.0662, 0.4396, 0.6204], ["Ti", 0.287, 0.3044, 0.7251], ["O", 0.5621, 0.157, 0.9034], ["O", 0.7528, 0.889, 0.7856], ["O", 0.2011, 0.5732, 0.87], ["Ti", 0.7759, 0.6643, 0.5772], ["O", 0.0032, 0.057, 0.7415], ["O", 0.7268, 0.4341, 0.8328], ["Be", 0.0729, 0.9249, 0.667], ["O", 0.5656, 0.9129, 0.7315], ["Ti", 0.1515, 0.4586, 0.81], ["O", 0.2434, 0.1518, 0.5261], ["O", 0.394, 0.8995, 0.7961], ["Be", 0.5455, 0.5431, 0.9252], ["Be", 0.0535, 0.3238, 0.727], ["Be", 0.6897, 0.1755, 0.8889], ["Be", 0.1689, 0.2338, 0.8056], ["Be", 0.4376, 0.5845, 0.8587], ["O", 0.0283, 0.7004, 0.8565], ["Be", 0.304, 0.9269, 0.5851], ["Ti", 0.7375, 0.0082, 0.5378], ["O", 0.1838, 0.6855, 0.9816], ["O", 0.3849, 0.8117, 0.9622], ["O", 0.6126, 0.9393, 0.5636], ["Be", 0.0536, 0.1392, 0.7031], ["O", 0.4767, 0.867, 0.5038], ["O", 0.4268, 0.5054, 0.5788], ["O", 0.3786, 0.0506, 0.9469], ["Be", 0.261, 0.8872, 0.793], ["O", 0.7273, 0.1246, 0.7512], ["O", 0.4031, 0.0251, 0.5875], ["O", 0.3323, 0.8329, 0.6219], ["O", 0.2504, 0.4306, 0.7569], ["O", 0.2084, 0.3381, 0.842], ["O", 0.4893, 0.1205, 0.7522], ["Be", 0.475, 0.1898, 0.8674], ["O", 0.3969, 0.8925, 0.8757], ["Be", 0.1177, 0.1118, 0.6177], ["O", 0.4929, 0.724, 0.5726], ["Be", 0.0574, 0.8233, 0.8364], ["O", 0.2046, 0.8214, 0.833], ["Be", 0.4849, 0.0213, 0.7157], ["O", 0.9905, 0.1385, 0.5949], ["O", 0.7995, 0.468, 0.9473], ["O", 0.0008, 0.4967, 0.8194], ["O", 0.5565, 0.9452, 0.9328], ["O", 0.1247, 0.1374, 0.9786], ["Be", 0.9554, 0.626, 0.8257], ["O", 0.5498, 0.5488, 0.5145], ["O", 0.239, 0.4201, 0.5778], ["O", 0.5526, 0.7714, 0.804], ["O", 0.1924, 0.9331, 0.7551], ["Be", 0.561, 0.8161, 0.5446], ["Be", 0.7142, 0.3813, 0.9287], ["O", 0.6854, 0.2131, 0.8353], ["Be", 0.8145, 0.4455, 0.5634], ["O", 0.7675, 0.7061, 0.6326], ["Ti", 0.9261, 0.2489, 0.5617], ["Be", 0.6282, 0.5115, 0.8476], ["Be", 0.7187, 0.6842, 0.8917], ["O", 0.03, 0.9432, 0.5288], ["O", 0.585, 0.4079, 0.9309], ["O", 0.8528, 0.6842, 0.8075], ["O", 0.682, 0.2689, 0.6657], ["Be", 0.7827, 0.3174, 0.8531], ["O", 0.7026, 0.8015, 0.8683], ["Be", 0.4243, 0.9161, 0.928], ["Be", 0.9585, 0.3588, 0.811], ["O", 0.7354, 0.8711, 0.6919], ["Ti", 0.5878, 0.2088, 0.7158], ["Be", 0.7001, 0.9022, 0.7398]]}, "definitions": "The barrier for holes is the channel's valence edge less the insulator's, and that for electrons is the insulator's conduction edge less the channel's. By our own rule, the glass's valence edge passes over one filled level for every 20 anions, which in oxides usually puts it 0.2 to 0.7 eV under the highest, and with nitrogen can put it further. Its conduction edge passes over up to as many empty levels that are spread over fewer than ten atoms.", "run_times": ["r²SCAN and HSE06 on the channel's crystal in our DFT code (8 atoms): 279 s on 16 vCPUs (AMD EPYC).", "melt, quench and vibrations of the glass with PET-MAD, 6 runs (132 atoms): 2,782 to 10,249 s each on 4 vCPUs (AMD EPYC).", "r²SCAN relaxation of the glass in our DFT code, 6 runs (132 atoms): 163 to 365 s each on 16 vCPUs (AMD EPYC, Intel Xeon).", "levels of the glass in our DFT code, once with HSE06 and twice with dielectric-dependent PBE0, 6 runs (132 atoms): 193 to 381 s each on 16 vCPUs (AMD EPYC).", "melt and quench of the insulator on the channel with PET-MAD, 10 runs (287 atoms): 1,102 to 2,551 s each on 16 vCPUs (AMD EPYC, Intel Xeon).", "r²SCAN relaxation of the stack in our DFT code, 10 runs (287 atoms): 243 to 424 s each on 16 vCPUs (AMD EPYC, Intel Xeon)."]}